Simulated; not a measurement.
{"formula": "Sc2ZrGa4", "space_group": "Immm", "property": "plasma frequency and Fermi velocity", "method": {"name": "r²SCAN", "program": "The DFT code and BoltzTraP2 26.3.1", "known_error": "In our tests on 28 metals, its plasma frequencies missed the measured ones by 13% in the median and were mostly too high, most of all in the magnets Fe and FeSn, at 1.7 and 2.6 times the measured."}, "notes": ["BoltzTraP2 interpolated the bands from 972 irreducible k-points. The sums over the Fermi surface are at 300 K, without spin–orbit coupling. The plasma frequency is Drude's, unscreened. All electrons are taken to have one mean free path λ, which isn't calculated. Correlations that make electrons heavier are left out.", "These are the figures of the magnetic order that is given, and can change much with that order."], "caution": "The crystal's structure or ground state is in some doubt; see the notes after the results.", "values": {"plasma_frequency_eV": 2.92, "rms_fermi_velocity_1e5_m_per_s": 3.51, "resistivity_times_mean_free_path_1e-16_ohm_m2": 21.4, "lowest_plasma_frequency_eV": 1.87, "highest_plasma_frequency_eV": 3.62, "resistivity_times_mean_free_path_along_best_axis_1e-16_ohm_m2": 14.1, "resistivity_times_mean_free_path_along_worst_axis_1e-16_ohm_m2": 47.9}, "structure": {"cell": {"a": 3.825, "b": 3.96, "c": 17.481}, "sites": [["Sc", "4i", 0, 0, 0.3122], ["Zr", "2b", 0, 0.5, 0.5], ["Ga", "4i", 0, 0, 0.148], ["Ga", "4j", 0.5, 0, 0.4329]], "relaxed_in": "r²SCAN", "starting_structure": "a calculated one from the Alexandria database"}, "ground_state": {"method": "r²SCAN", "program": "dft", "energy_above_hull_meV_per_atom": 44, "magnetic_order": "antiferromagnetic", "kind_of_order_is_decided_in_this_method": false}, "notes_on_the_results": {"notes": ["The plasma frequency is 3.62 eV along b, 2.99 along a and 1.87 along c, with a root mean square of 2.92. On their own k-mesh, these sums have 0.50 states per eV and atom at the Fermi level.", "The resistivity times λ is 14.1 × 10⁻¹⁶ Ω m² along b, 20.7 along a and 47.9 along c, with a harmonic mean of 21.4.", "The remaining notes are on the crystal's structure and ground state.", "The magnetic order is undecided, since the lowest states are too close to rank with confidence. DFT often gives a metal weak moments that the real one lacks, so this one's may not be real."]}, "run_times": {"this_property": ["r²SCAN single point with band energies, 8 runs (14 atoms, 360 k-points, spin-polarised): from 48 s (bands at 486 k-points) to 1.8 min (bands at 320 k-points) on 16 vCPUs (AMD EPYC), summing to 9.8 min.", "BoltzTraP2, band interpolation and Boltzmann transport, 4 runs (14 atoms): from 5 s (20 bands, 70 irreducible k-points) to 14 s (22 bands, 972 irreducible k-points) on 4 vCPUs (AMD EPYC), summing to 33 s.", "Together these used 2.6 vCPU-hours."]}}